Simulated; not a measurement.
{"formula": "CdSiP2", "space_group": "I-42d", "property": "relaxed structure and ground state", "method": {"name": "rev-vdW-DF2", "program": "VASP 6.6.1", "in_general": "The crystal is relaxed with density functional theory in VASP, a plane-wave PAW code, using rev-vdW-DF2, a nonlocal van der Waals functional, with spin. DFT starts from a learned potential's guess (PET-MAD or PET-OMat) where that lies near the starting structure, and from the starting structure too where the guess goes far. A few collinear magnetic orders are tried wherever a moment survives, and the relaxation keeps the starting symmetry unless such an order lowers it. All this is at 0 K, for perfectly ordered crystals, without zero-point energy, spin–orbit coupling or a Hubbard U. VASP gives the energies, forces and stresses, and our own optimiser moves the atoms and the cell, with the stress corrected for the finite cutoff."}, "values": {"volume_Å3_per_atom": 21.34, "density_g_per_cm3": 3.94, "formation_energy_eV_per_atom": -0.207, "band_gap_eV": 1.36, "least_direct_gap_eV": 1.36, "magnetic_order": "none"}, "structure": {"cell": {"a": 5.692, "c": 10.541}, "sites": [["Cd", "4a", 0, 0, 0], ["Si", "4b", 0, 0, 0.5], ["P", "8d", 0.2941, 0.25, 0.125]], "relaxed_in": "rev-vdW-DF2", "starting_structure": "a calculated one from the Open Quantum Materials Database", "before_relaxation": {"space_group": "I-42d", "cell": {"a": 5.714, "c": 10.494}, "sites": [["Cd", "4a", 0, 0, 0], ["Si", "4b", 0, 0, 0.5], ["P", "8d", 0.296, 0.25, 0.125]]}}, "notes_on_the_results": {"notes": ["Relaxed CdSiP₂: space group I-42d, 8 atoms in the primitive cell, 21.34 Å³ per atom, 3.94 g/cm³", "Neighbours: Cd has 4 P at 2.56 Å [CdP₄ tetrahedron, angles 105 to 118°]. Si has 4 P at 2.27 Å [SiP₄ tetrahedron]. P has 2 Si at 2.27 Å (118° apart) and 2 Cd at 2.56 Å. The shortest Cd–Cd distance is 3.88 Å, Cd–Si 3.88 Å and Si–Si 3.88 Å.", "Formation energy: −0.207 eV per atom, from hcp Cd (space group P6_3/mmc), Si (space group Fd-3m) and black P (space group Cmce; measured enthalpies start from red P or else from white P, which lies higher).", "Magnetism: no moments survive from a start with parallel spins.", "Band gap (rev-vdW-DF2): 1.36 eV, direct, at Γ."]}, "run_times": {"this_calculation": ["VASP, rev-vdW-DF2 single point, 2 runs (8 atoms): 21 s (32 k-points, spin-polarised, light settings) and 50 s (147 k-points) on 16 vCPUs.", "The learned potential PET-OMat, finite-difference Hessian to precondition DFT's relaxation (8 atoms): 8 s on 4 vCPUs (AMD EPYC).", "VASP, rev-vdW-DF2 relaxation (8 atoms, 32 k-points, 3 steps): 72 s on 16 vCPUs (AMD EPYC).", "VASP, rev-vdW-DF2 single point with band energies (8 atoms, 75 k-points, bands at 49 k-points): 63 s on 16 vCPUs (AMD EPYC).", "Together these used 55 vCPU-minutes."]}}